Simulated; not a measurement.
{"formula": "Mg4HgS5", "space_group": "R3m", "property": "point defect", "of": {"defect": "Co on Mg's site", "site": ["Mg", "3a", 0, 0, 0]}, "method": {"name": "r²SCAN supercell at one k-point, searched from several starting structures in PBEsol, corrected for its size, and set against HSE06's band edges", "program": "VASP 6.6.1, with our DFT code for the band edges and the permittivity, and pydefect 0.10.1 for the correction", "known_error": "Twenty-nine levels of Ti to Cu, nearly all in tetrahedral semiconductors, were 0.2 eV from measured ones on average, but both in gaps of over 3.5 eV were 0.8 too high; formation energies were 0.5 eV off for Schottky and Frenkel pairs, nearly all in halides, and a like calculation of neutral oxygen vacancies was 0.8 eV off."}, "notes": ["Where Co has a partly filled d or f shell, its levels are less sure, since r²SCAN misplaces such a shell.", "The remaining notes are on the crystal's structure and ground state.", "The gap in r²SCAN is typically 20 to 30% too narrow, by our tests."], "caution": "Some of these results are doubtful; see the notes after them.", "values": {"host_band_gap_eV": 2.28, "stable_charges": [1, 0], "transition_levels": [{"charges": "+1/0", "above_valence_band_eV": 0.16, "below_conduction_band_eV": 2.12}], "formation_energy_with_fermi_level_at_valence_band_top_eV": {"+2": 0.6, "+1": 0.14, "0": 0.31, "-1": 2.64, "-2": 5.52}, "formation_energy_with_fermi_level_in_mid_gap_eV": 0.31, "growth_for_these_energies": {"favours_the_defect": "most", "chemical_potentials_from_elements_at_0_K_eV": {"Co": -0.62, "Mg": -2.87}, "in_equilibrium_with": ["the phases into which the crystal would decompose, in its place", "elemental Hg", "solid HgS from the Materials Project", "solid MgS from the Materials Project", "solid Co₃S₄ from the Materials Project"]}, "unpaired_electrons": {"+1": 4, "0": 3}, "capture_of_a_carrier": {"charge_before": 1, "captures": "electron", "zero_phonon_line_eV": 2.12, "relaxation_energy_eV": 0.25, "mean_phonon_energy_meV": 39, "huang_rhys_factor": 6.4, "classical_barrier_to_nonradiative_capture_eV": 3.54, "emission_peak_if_radiative_eV": 1.87, "emission_width_at_300_K_eV": 0.29}}, "structure": {"cell": {"a": 4.044, "c": 49.432}, "sites": [["Mg", "3a", 0, 0, 0], ["Mg", "3a", 0, 0, 0.1969], ["Mg", "3a", 0, 0, 0.3988], ["Mg", "3a", 0, 0, 0.7978], ["Hg", "3a", 0, 0, 0.597], ["S", "3a", 0, 0, 0.1472], ["S", "3a", 0, 0, 0.3492], ["S", "3a", 0, 0, 0.5454], ["S", "3a", 0, 0, 0.7482], ["S", "3a", 0, 0, 0.9505]], "relaxed_in": "r²SCAN", "starting_structure": "a calculated one from the Alexandria database"}, "ground_state": {"method": "r²SCAN", "program": "our DFT code", "energy_above_hull_meV_per_atom": 38, "magnetic_order": "none"}, "notes_on_the_results": {"notes": ["Charges from +3 to −3 were calculated, in a supercell of 70 atoms whose images lie 10.7 Å apart. There, at one mean-value k-point, away from Γ, VASP relaxed 39 defect structures with PBEsol, and then, with r²SCAN, the best at each charge that the defect held. A relaxation stops, often at its first step in the second functional, once it is predicted to gain under 4 meV more in the first or 8 meV in the second, and that gain is counted. One that runs out of steps may have up to 50 meV left. The size correction (after Kumagai and Oba) uses a static permittivity of 7.3 to 8.7 by axis. Of three sites it is on the one that is lowest at a charge of +1, by 0.40 and 0.42 eV in PBEsol. Its other charges were started only there, and on another site its levels may differ. Of the four sites that Mg has, only three were calculated.", "Aligned by the mean electrostatic potential, HSE06's valence-band top lies 0.40 eV below r²SCAN's, and its conduction-band bottom 0.17 eV above r²SCAN's, whose gap is 1.72 eV with the supercell's settings. These values leave out spin–orbit coupling, which narrows the ground state's gap by 0.03 eV. Unless it is said below, a deep level stays put while those edges move, so its depth changes by that edge's shift.", "No negative state was found to be stable in the gap (though the crossing (0/−1) lies only 0.05 eV inside the conduction band).", "At a charge of +1, with four unpaired electrons and 74% of the atoms' spin on one Co, it has 4 S at 2.24 to 2.33 Å, where Mg had 4 S at 2.46 Å. At a charge of 0, with three unpaired electrons and 91% of the atoms' spin on one Co, it has 4 S at 2.29 to 2.35 Å, where Mg had 4 S at 2.46 Å.", "These energies put the crystal 38 meV per atom above its competing phases of other formulas, so it is taken as level with them, which narrows the chemical potentials' range or fixes them.", "At a charge of +1 the defect can capture an electron from the conduction-band bottom, which frees 2.12 eV. The atoms then move, by 1.6 amu^½ Å in mass-weighted distance, and give 0.25 eV to phonons, so the emission peaks at 1.87 eV. Of that relaxation, 0.13 eV is the correction for the cell's size, mostly for the ions' polarisation beyond it. The motion and its forces are only those within the cell. By the forces that set off that motion, the phonons' mean energy is 39 meV, and so the Huang–Rhys factor is 6.4. That makes the band 0.23 eV wide at half its height in the cold, and 0.29 eV at 300 K. The two states' parabolas cross 3.5 eV up, which is the classical barrier to capture without light. Any error in HSE06's gap passes into these energies. Stiff modes rule the phonons' mean energy, so the Huang–Rhys factor is a lower bound. This isn't the light of a transition within Co's own d or f shells, which wasn't calculated. In our tests in GaN, this method's emission peaks were 0.15 to 0.9 eV too low.", "These numbers aren't settled, and are only for information. With the Fermi level at the valence-band top, the formation energy came out at 1.45 eV at a charge of +3.", "With the Fermi level at the valence-band top, the formation energy is 8.58 eV at a charge of −3. By these runs that charge is never stable, and in a larger cell the defect may not keep it.", "At a charge of +2, where it isn't stable, the last carriers may be the band's own, which only so small a cell holds near the defect. The level (+1/0) lies inside r²SCAN's own valence band, and would leave the gap if it moved with that edge to HSE06's. Only the nearest neighbours are listed, so longer bonds may be left out."]}, "run_times": {"this_property": ["Our DFT code, r²SCAN single point (10 atoms, 49 k-points): 8 s on 4 vCPUs (AMD EPYC).", "Our DFT code, HSE06 single point (10 atoms, 49 k-points): 19 s on 16 vCPUs (Intel Xeon).", "Our DFT code, r²SCAN single point with band energies (10 atoms, 100 k-points, bands at 4 k-points): 6 s on 4 vCPUs (AMD EPYC).", "Our DFT code, r²SCAN DFPT Γ-point phonons, permittivity and Born charges with their ground state (10 atoms, 100 k-points, further k-points of its own for the field's response): 55 s on 16 vCPUs (AMD EPYC).", "pydefect, finite-size charge corrections, 46 runs: 2 to 4 s each on 4 vCPUs, summing to 1.9 min.", "Its runs, timed or not, include those on the perfect crystal, and any on an element, but not those behind its hull of competing phases."]}}